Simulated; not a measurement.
{"formula": "C8H14CdCl2N6O2", "space_group": "P-1", "property": "spin–orbit splittings at the band edges", "method": {"name": "r²SCAN with spin–orbit coupling", "program": "dft", "known_error": "In our tests on 11 semiconductors with no atom heavier than tellurium, r²SCAN's split-off energies were typically 5% under the measured ones (in Carrier and Wei, arXiv:cond-mat/0403409), while its gaps are usually too narrow, and its spin splittings have had only one test against measurement (Sakano et al., arXiv:1205.3005)."}, "notes": ["The bands, and so the gap, were made self-consistent with spin–orbit coupling, with no atom moved.", "The crystal has an inversion, which with time reversal keeps every level twofold, so no band's spins are split.", "Coordinates of k are in the reciprocal axes of the conventional cell.", "The remaining notes are on the crystal's structure and ground state.", "In a crystal of molecules, the gap in r²SCAN+rVV10 was typically 35 to 45% narrower than by G₀W₀ in our tests."], "values": {"r²SCAN_gap_without_the_coupling_eV": 4.36, "r²SCAN_gap_with_the_coupling_eV": 4.36, "valence_top_at": "zone-boundary point k = (0.5, 0, 0)", "conduction_bottom_at": "zone-boundary point k = (0.5, 0.5, 0)", "valence_spin_splitting_meV": 0, "valence_spin_splitting_coefficient_α_eV_Å": 0, "conduction_spin_splitting_meV": 0, "conduction_spin_splitting_coefficient_α_eV_Å": 0}, "structure": {"cell": {"a": 7.147, "b": 8.407, "c": 12.171, "alpha": 71.71, "beta": 79.45, "gamma": 73.71}, "sites": [["Cd", "2i", 0.2387, 0.276, 0.2228], ["C", "2i", 0.0406, 0.8131, 0.1656], ["C", "2i", 0.0338, 0.2498, 0.0074], ["C", "2i", 0.2158, 0.3161, 0.52], ["C", "2i", 0.2914, 0.8964, 0.3792], ["C", "2i", 0.2937, 0.1863, 0.8773], ["C", "2i", 0.3553, 0.209, 0.9828], ["C", "2i", 0.4278, 0.0391, 0.6272], ["C", "2i", 0.4337, 0.7318, 0.4364], ["O", "2i", 0.1204, 0.911, 0.3676], ["O", "2i", 0.4767, 0.8097, 0.9971], ["N", "2i", 0.0847, 0.2041, 0.9085], ["N", "2i", 0.1473, 0.7127, 0.9425], ["N", "2i", 0.1915, 0.2518, 0.0548], ["N", "2i", 0.3011, 0.9416, 0.6491], ["N", "2i", 0.387, 0.0264, 0.3407], ["N", "2i", 0.3922, 0.2073, 0.5716], ["H", "2i", 0.0464, 0.7095, 0.2468], ["H", "2i", 0.018, 0.0632, 0.8148], ["H", "2i", 0.1211, 0.2381, 0.5148], ["H", "2i", 0.1359, 0.4044, 0.5715], ["H", "2i", 0.1707, 0.6694, 0.871], ["H", "2i", 0.1889, 0.8083, 0.1226], ["H", "2i", 0.1583, 0.99, 0.6335], ["H", "2i", 0.2659, 0.7153, 0.9762], ["H", "2i", 0.2574, 0.3908, 0.4322], ["H", "2i", 0.3231, 0.2899, 0.8001], ["H", "2i", 0.3462, 0.8136, 0.6893], ["H", "2i", 0.3786, 0.6772, 0.5266], ["H", "2i", 0.3677, 0.0599, 0.8646], ["H", "2i", 0.458, 0.6362, 0.3879], ["Cl", "2i", 0.0974, 0.61, 0.7001], ["Cl", "2i", 0.455, 0.4584, 0.2177]], "relaxed_in": "r²SCAN+rVV10", "starting_structure": "a measured one from the Crystallography Open Database"}, "ground_state": {"method": "r²SCAN+rVV10", "program": "dft", "energy_above_hull_meV_per_atom": 132, "magnetic_order": "none"}, "notes_on_the_results": {"notes": ["Without the coupling, neither edge is a threefold level that lies clear of the other bands, so no split-off energy is given.", "The remaining notes are on the crystal's structure and ground state.", "Its volume ends 7% smaller than in the measured structure from which it began. The calculation leaves out thermal and zero-point expansion."]}, "run_times": {"this_property": ["r²SCAN single point, 2 runs (66 atoms): 9 s (18 k-points) and 22 s (72 k-points) on 16 vCPUs (AMD EPYC).", "r²SCAN single point with band energies, 3 runs (66 atoms, 18 k-points): from 14 s (bands at 31 k-points) to 34 s (bands at 95 k-points) on 16 vCPUs (AMD EPYC), summing to 62 s.", "r²SCAN+SOC single point with band energies (66 atoms, 18 k-points, with a search for the band edges over many further k-points): 46 s on 16 vCPUs (Intel Xeon).", "Together these used 37 vCPU-minutes."]}}